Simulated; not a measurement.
{"formula": "ZrV2O6", "space_group": "Cm", "property": "lattice thermal conductivity", "of": {"temperature_K": 300}, "method": {"name": "harmonic phonons by finite displacements in r²SCAN+U", "program": "Our DFT code for the forces and phonopy 4.13 for the interpolation, with our own scripts for the force constants and sums", "known_error": "In our tests of r²SCAN, 11 of 136 crystals with a measured structure had an imaginary mode, and in 7 crystals whose lowest mode was at 20i to 73i cm⁻¹, VASP's lay within 9 cm⁻¹ of it."}, "notes": ["Its magnetic state has less symmetry than its space group, as has any distortion that comes with it, which can split modes, and where it makes two kinds of one named point, the softer is listed.", "Wavevectors q are in the reciprocal axes of the conventional cell.", "The remaining notes are on the crystal's structure and ground state.", "r²SCAN+U can choose the wrong magnetic order, or give one to a crystal that really has none.", "A U can give moments to a compound with one d electron that really has none, as it does the metal SrVO₃, and VO₂, whose ions really pair."], "structure": {"cell": {"a": 9.677, "b": 3.642, "c": 6.553, "beta": 118.35}, "sites": [["Zr", "2a", 0, 0, 0], ["V", "2a", 0.165, 0, 0.6087], ["V", "2a", 0.8012, 0, 0.3581], ["O", "2a", 0.0132, 0, 0.6849], ["O", "2a", 0.2367, 0, 0.3525], ["O", "2a", 0.3469, 0, 0.8836], ["O", "2a", 0.6303, 0, 0.0659], ["O", "2a", 0.7109, 0, 0.5765], ["O", "2a", 0.9512, 0, 0.278]], "relaxed_in": "r²SCAN+U (U = 1 eV on V)", "starting_structure": "a calculated one from the Alexandria database"}, "values": {"conductivity_W_per_m_K": null}, "ground_state": {"method": "r²SCAN+U", "program": "our DFT code", "energy_above_hull_meV_per_atom": 63, "magnetic_order": "antiferromagnetic"}, "notes_on_the_results": {"notes": ["No conductivity was calculated, since the Boltzmann equation needs every phonon to be real.", "There are imaginary modes at 4 of the 8 wavevectors that were calculated. The lowest calculated mode is 83i cm⁻¹ at q = (1/2, 1/2, 0). It has 47% of its kinetic energy on Zr and 47% on O. O moves furthest. So the crystal would distort at 0 K, unless zero-point motion prevents it. Heat can make such a structure stable, which harmonic phonons can't show."]}, "run_times": {"this_property": ["Our DFT code, r²SCAN+U single point, 244 runs (spin-polarised): from 27 s (18 atoms, 144 k-points) to 2.8 min (36 atoms, 72 k-points) on 16 vCPUs, summing to 4.7 h.", "Our DFT code, PBEsol+U single point, 4 runs (18 atoms, spin-polarised): from 17 s (36 k-points, light settings) to 35 s (48 k-points) on 4 vCPUs (AMD EPYC), summing to 1.8 min.", "Our DFT code, PBEsol+U single point (18 atoms, 200 k-points, spin-polarised): 35 s on 16 vCPUs (AMD EPYC).", "Our DFT code, PBEsol+U search for the lowest filling of the orbitals, 2 runs (18 atoms, 12 k-points, spin-polarised, light settings): 8 to 18 s each on 4 vCPUs (AMD EPYC).", "Our DFT code, PBEsol+U relaxation (18 atoms, 48 k-points, spin-polarised, 8 steps): 30 s on 16 vCPUs (AMD EPYC).", "Our DFT code, PBEsol+U single point with band energies, 3 runs (18 atoms, 200 k-points, spin-polarised): from 32 s (bands at 60 k-points) to 66 s (bands at 191 k-points) on 16 vCPUs (AMD EPYC), summing to 2.2 min.", "Our DFT code, PBEsol+U DFPT permittivity and Born charges with their ground state (18 atoms, 120 k-points, 144-point k-mesh for the field's response in a reduced basis, spin-polarised): 4.7 min on 16 vCPUs (AMD EPYC).", "phonopy, phonon spectrum and thermal properties from given force constants (9 atoms): 4 s on 4 vCPUs (Intel Xeon).", "phonopy, phonon density of states from given force constants (9 atoms): 2 s on 4 vCPUs (Intel Xeon).", "Together these used 77 vCPU-hours."]}}